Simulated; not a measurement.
{"material": "amorphous Ba₂Ta₂O₇ on GaN", "family": "amorphous insulators on GaN and silicon carbide", "design": {"channel": "GaN", "host": "Ba", "guest": "Ta", "share": 0.5, "nitrogen": 0}, "what": "one cell of amorphous Ba₂Ta₂O₇", "formula": "Ba18Ta18O63", "method": "Quenched from the melt with the learned potential PET-MAD, which also gave the vibrations, and relaxed with its cell in r²SCAN (our DFT code). The gap with vibrations is from one snapshot, so its difference from the gap at rest is noisy. A gap is at Γ. It passes over one filled level for every 20 anions, and up to as many empty ones that are spread over fewer than ten atoms. The optical permittivity is from r²SCAN in VASP.", "check_against_measurements": {"summary": "Barriers for holes were compared with 18 photoemission values from three groups, mostly of simple oxides on GaN. A change of insulator within one group's values was 0.63 eV off, against 1.03 eV for predicting no change, but among the metal oxides alone it was hardly better than predicting no change. Barriers for electrons failed the same check (1.6 eV off, no better than no change), and oxynitrides, the interface's own dipole and the other properties are unchecked.", "properties": {"barrier for holes": {"bar": "missed, with an error in a change of 0.63 eV, where 0.5 was allowed and predicting no change gives 1.03", "least_change_taken_as_resolved": "0.65 eV"}}, "failed": {"barrier for electrons": "an error in a change of 1.63 eV, against a bar of 0.50 and 1.60 for predicting no change"}}, "known_limit": "Against 12 measured cases on GaN and SiC, ten of this method's conduction edges were within about 0.8 eV, as often high as low. MgO's was about 3 eV too low, and that of an oxide of Al and Ti 1.5 eV too high. So a change in the barrier for electrons between insulators was no better than predicting none.", "caveats": ["By our own rule, a cell is partly crystallised if its cations' strongest Bragg peak is over half a perfect crystal's. Glassy ones have 0.15 to 0.4 of it, and some lie between.", "The hybrid's gaps of these glasses can miss those of real films by about 2 eV either way. Silica's is 9.9 eV against a measured 8.9 (Afanas'ev and Stesmans, 2000), and MgO's barriers on GaN are 2.3 eV for holes and 0.1 for electrons, against a measured 1.2 and 2.8 (Supardan and colleagues, 2019)."], "quench_ps": 13.8, "partly_crystallised": false, "density_g_cm3": 5.879, "optical_permittivity_zz": 3.171, "gap_ev": {"r2scan": 3.948, "hse06": 4.885, "dielectric_dependent_pbe0": 6.186, "dielectric_dependent_pbe0_with_vibrations": 5.904}, "cations": {"Ba": {"anions_around": 6.444, "median_bond_angstrom": 2.731}, "Ta": {"anions_around": 4.944, "median_bond_angstrom": 1.899}}, "largest_force_left_ev_angstrom": 0.064, "structure_from_learned_potential": {"lattice_angstrom": [[12.382, 0.0, 0.0], [0.0, 12.382, 0.0], [0.0, 0.0, 12.382]], "sites_fractional": [["O", 0.8566, 0.1383, 0.3135], ["Ta", 0.4067, 0.0795, 0.8798], ["O", 0.6621, 0.9743, 0.6447], ["O", 0.9415, 0.7808, 0.2489], ["Ta", 0.2943, 0.2511, 0.4787], ["Ta", 0.1868, 0.7691, 0.4252], ["O", 0.1491, 0.2985, 0.5378], ["Ta", 0.7637, 0.3709, 0.598], ["O", 0.2936, 0.8471, 0.4937], ["O", 0.7167, 0.1265, 0.1181], ["Ba", 0.6303, 0.2093, 0.3276], ["O", 0.7445, 0.3777, 0.277], ["O", 0.0102, 0.1993, 0.845], ["O", 0.8141, 0.7597, 0.0653], ["O", 0.2143, 0.1461, 0.3964], ["Ba", 0.55, 0.8069, 0.7526], ["Ba", 0.3581, 0.4825, 0.2661], ["Ba", 0.8925, 0.6826, 0.5798], ["O", 0.6543, 0.5658, 0.0207], ["Ba", 0.3073, 0.7913, 0.0274], ["O", 0.1918, 0.9738, 0.1443], ["O", 0.7779, 0.5751, 0.4362], ["Ta", 0.6976, 0.4672, 0.1495], ["Ba", 0.1237, 0.1507, 0.028], ["O", 0.851, 0.0234, 0.8121], ["O", 0.9247, 0.0568, 0.6253], ["O", 0.4597, 0.1482, 0.1682], ["O", 0.316, 0.3963, 0.4385], ["O", 0.817, 0.9051, 0.5166], ["Ta", 0.2583, 0.4581, 0.9932], ["Ta", 0.0112, 0.0744, 0.765], ["O", 0.7382, 0.5091, 0.6454], ["Ba", 0.5654, 0.573, 0.5081], ["O", 0.0804, 0.7394, 0.7699], ["O", 0.7756, 0.9392, 0.205], ["O", 0.9667, 0.9807, 0.1296], ["O", 0.9998, 0.5276, 0.7034], ["O", 0.4329, 0.0074, 0.7523], ["O", 0.3998, 0.9777, 0.9834], ["Ta", 0.5003, 0.6985, 0.2225], ["Ta", 0.0845, 0.5981, 0.8065], ["Ba", 0.8062, 0.5038, 0.8516], ["Ba", 0.0207, 0.1573, 0.4658], ["O", 0.9306, 0.1869, 0.0903], ["O", 0.2072, 0.5887, 0.9191], ["O", 0.7164, 0.7887, 0.3582], ["Ta", 0.4795, 0.2561, 0.0721], ["O", 0.4579, 0.6586, 0.3578], ["Ba", 0.9376, 0.8239, 0.9073], ["Ta", 0.8438, 0.4737, 0.3545], ["O", 0.9889, 0.5011, 0.3388], ["O", 0.1277, 0.8741, 0.3287], ["O", 0.4435, 0.8417, 0.2115], ["O", 0.0755, 0.9702, 0.8509], ["O", 0.1633, 0.3631, 0.9392], ["O", 0.6433, 0.7509, 0.1647], ["O", 0.5918, 0.9954, 0.4186], ["Ta", 0.8523, 0.0911, 0.1747], ["Ba", 0.1901, 0.2893, 0.7382], ["O", 0.5803, 0.3411, 0.1374], ["O", 0.9823, 0.5955, 0.9186], ["O", 0.7716, 0.3965, 0.0355], ["Ba", 0.5257, 0.1379, 0.5943], ["O", 0.8121, 0.5586, 0.2098], ["O", 0.0911, 0.7321, 0.5313], ["O", 0.347, 0.7399, 0.8177], ["O", 0.2242, 0.5462, 0.7129], ["Ba", 0.3464, 0.0077, 0.3278], ["Ta", 0.7943, 0.7946, 0.2225], ["O", 0.5639, 0.803, 0.9662], ["O", 0.0986, 0.7786, 0.0855], ["O", 0.2208, 0.64, 0.3611], ["O", 0.1268, 0.0902, 0.6713], ["O", 0.2776, 0.1477, 0.8788], ["Ta", 0.3506, 0.5919, 0.7866], ["O", 0.5144, 0.184, 0.937], ["Ba", 0.2196, 0.8882, 0.6938], ["O", 0.3856, 0.4865, 0.8938], ["Ta", 0.6781, 0.7116, 0.9987], ["O", 0.6023, 0.7771, 0.5533], ["O", 0.4651, 0.5964, 0.6943], ["O", 0.8453, 0.8257, 0.7162], ["O", 0.4038, 0.6399, 0.1261], ["O", 0.3559, 0.34, 0.0656], ["Ta", 0.811, 0.9613, 0.6715], ["Ba", 0.1344, 0.4967, 0.5037], ["Ta", 0.0757, 0.8888, 0.182], ["Ba", 0.8005, 0.2152, 0.9284], ["O", 0.3451, 0.2248, 0.62], ["Ba", 0.5742, 0.9625, 0.1112], ["O", 0.582, 0.5451, 0.2217], ["O", 0.8666, 0.3693, 0.4803], ["O", 0.43, 0.1882, 0.4187], ["O", 0.794, 0.3005, 0.725], ["O", 0.6396, 0.3161, 0.5359], ["Ba", 0.0174, 0.5889, 0.1397], ["O", 0.7353, 0.7037, 0.8615], ["Ta", 0.6719, 0.8812, 0.4735], ["O", 0.2048, 0.4945, 0.1266]]}, "structure_after_r2scan": {"lattice_angstrom": [[12.613, -0.049, -0.257], [-0.049, 12.257, -0.221], [-0.257, -0.221, 12.318]], "sites_fractional": [["O", 0.8521, 0.1271, 0.3115], ["Ta", 0.3964, 0.074, 0.8894], ["O", 0.6556, 0.9632, 0.6369], ["O", 0.9426, 0.7787, 0.2568], ["Ta", 0.2767, 0.2328, 0.4818], ["Ta", 0.2112, 0.7776, 0.4521], ["O", 0.138, 0.2877, 0.5443], ["Ta", 0.7589, 0.3418, 0.5995], ["O", 0.3162, 0.8711, 0.5067], ["O", 0.727, 0.1097, 0.1043], ["Ba", 0.6551, 0.1978, 0.3324], ["O", 0.747, 0.3889, 0.2626], ["O", 0.0079, 0.2221, 0.8583], ["O", 0.8173, 0.7493, 0.0615], ["O", 0.1944, 0.1253, 0.3976], ["Ba", 0.5374, 0.8049, 0.7457], ["Ba", 0.3275, 0.4905, 0.2869], ["Ba", 0.9138, 0.7249, 0.5392], ["O", 0.664, 0.565, 0.9959], ["Ba", 0.2941, 0.7904, 0.0232], ["O", 0.187, 0.9584, 0.15], ["O", 0.772, 0.5806, 0.4534], ["Ta", 0.7126, 0.4785, 0.1322], ["Ba", 0.1227, 0.138, 0.0332], ["O", 0.8368, 0.0376, 0.8182], ["O", 0.8925, 0.09, 0.6336], ["O", 0.5004, 0.1832, 0.1707], ["O", 0.2972, 0.3772, 0.4404], ["O", 0.8111, 0.9211, 0.5128], ["Ta", 0.2799, 0.4738, 0.0082], ["Ta", 0.9873, 0.0955, 0.7777], ["O", 0.6955, 0.4697, 0.6342], ["Ba", 0.5592, 0.5753, 0.5079], ["O", 0.1037, 0.7632, 0.801], ["O", 0.7789, 0.9227, 0.2012], ["O", 0.9693, 0.9642, 0.1325], ["O", 0.9988, 0.5732, 0.6842], ["O", 0.4319, 0.9946, 0.7666], ["O", 0.3978, 0.9857, 0.0038], ["Ta", 0.4972, 0.676, 0.1929], ["Ta", 0.0916, 0.616, 0.8026], ["Ba", 0.8142, 0.5197, 0.8243], ["Ba", 0.0082, 0.1444, 0.4724], ["O", 0.9351, 0.1743, 0.0988], ["O", 0.2124, 0.5861, 0.9176], ["O", 0.7251, 0.7848, 0.3602], ["Ta", 0.4998, 0.2819, 0.0655], ["O", 0.4664, 0.645, 0.3315], ["Ba", 0.9362, 0.8324, 0.9104], ["Ta", 0.8346, 0.4835, 0.3639], ["O", 0.9756, 0.517, 0.3561], ["O", 0.1521, 0.8425, 0.326], ["O", 0.4385, 0.8193, 0.1886], ["O", 0.0535, 0.9976, 0.8693], ["O", 0.2151, 0.3499, 0.9552], ["O", 0.6411, 0.741, 0.1548], ["O", 0.5883, 0.986, 0.4001], ["Ta", 0.8554, 0.0723, 0.1717], ["Ba", 0.1934, 0.2841, 0.7503], ["O", 0.6352, 0.3421, 0.0681], ["O", 0.99, 0.5999, 0.9072], ["O", 0.8283, 0.443, 0.0409], ["Ba", 0.5027, 0.1098, 0.5912], ["O", 0.8014, 0.5873, 0.2252], ["O", 0.111, 0.784, 0.555], ["O", 0.3516, 0.7384, 0.8234], ["O", 0.2157, 0.5451, 0.7124], ["Ba", 0.3371, 0.9972, 0.3185], ["Ta", 0.7951, 0.774, 0.2233], ["O", 0.5717, 0.8107, 0.9593], ["O", 0.09, 0.762, 0.0851], ["O", 0.2439, 0.6336, 0.4261], ["O", 0.095, 0.0945, 0.6781], ["O", 0.2586, 0.1104, 0.8679], ["Ta", 0.3483, 0.5906, 0.7849], ["O", 0.4837, 0.2019, 0.9298], ["Ba", 0.2086, 0.9227, 0.7111], ["O", 0.393, 0.4916, 0.8902], ["Ta", 0.6829, 0.7151, 0.9853], ["O", 0.5956, 0.7747, 0.5402], ["O", 0.452, 0.595, 0.6853], ["O", 0.8721, 0.846, 0.705], ["O", 0.3879, 0.612, 0.1025], ["O", 0.3918, 0.379, 0.0934], ["Ta", 0.8036, 0.9725, 0.6713], ["Ba", 0.1241, 0.4871, 0.5172], ["Ta", 0.0748, 0.8694, 0.1879], ["Ba", 0.8049, 0.2408, 0.953], ["O", 0.3282, 0.2029, 0.6244], ["Ba", 0.5751, 0.9557, 0.1249], ["O", 0.5828, 0.5337, 0.1859], ["O", 0.8462, 0.3672, 0.4756], ["O", 0.4061, 0.1704, 0.4219], ["O", 0.8176, 0.3113, 0.7338], ["O", 0.656, 0.244, 0.5449], ["Ba", 0.9988, 0.5682, 0.1217], ["O", 0.7358, 0.7175, 0.8473], ["Ta", 0.6673, 0.8806, 0.4697], ["O", 0.1954, 0.5002, 0.1275]]}, "run_times": ["r²SCAN and HSE06 on the channel's crystal in our DFT code (4 atoms): 11 s on 16 vCPUs (Intel Xeon).", "melt, quench and vibrations of the glass with PET-MAD, 6 runs (99 atoms): 1,516 to 2,154 s each on 4 vCPUs (AMD EPYC).", "r²SCAN relaxation of the glass in our DFT code, 6 runs (99 atoms): 281 to 821 s each on 16 vCPUs (AMD EPYC, Intel Xeon).", "levels of the glass in our DFT code, once with HSE06 and twice with dielectric-dependent PBE0, 6 runs (99 atoms): 267 to 786 s each on 16 vCPUs (AMD EPYC, Intel Xeon).", "melt and quench of the insulator on the channel with PET-MAD, 10 runs (276 atoms): 666 to 1,344 s each on 16 vCPUs (AMD EPYC, Intel Xeon).", "r²SCAN relaxation of the stack in our DFT code, 10 runs (366 atoms): 600 to 1,036 s each on 16 vCPUs (AMD EPYC, Intel Xeon)."]}